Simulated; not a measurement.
{"formula": "Ba2ZnWO6", "space_group": "Fm-3m", "property": "the gap in a hybrid whose share of exact exchange follows the crystal's screening", "method": {"name": "a dielectric-dependent hybrid, starting from the crystal as relaxed in r²SCAN", "program": "dft", "run_in": "DD-r²SCANH with spin–orbit coupling", "in_general": "DD-r²SCANH is r²SCAN with a share 1/ε∞ of exact exchange at every range. Elements beyond Ni bring spin–orbit coupling, except beside some lanthanides. Zero-point motion, narrowing wide gaps by up to 1 eV, is omitted. Allowing for both, over 39 solids (Riemelmoser et al., 2026, Nat. Commun. 17, 8323) its mean error was 0.1 eV for gaps under 4.5 eV and 0.4 above. HSE06 rivals it only below 2 eV. The DFT code gives the permittivity and the levels, and our own scripts find the band edges among them.", "caveats": ["This hybrid has no fitted number, but its authors chose r²SCAN as its base by agreement with measured band gaps, and this crystal may have been among those compared."]}, "notes": ["The DFT code calculated the crystal as relaxed in r²SCAN, with no atom moved, in the dielectric-dependent hybrid DD-r²SCANH, which here is r²SCAN with 21.9% exact exchange at every range.", "That share is the inverse of the electronic permittivity, which by perturbation theory in r²SCAN is 4.57."], "structure": {"cell": {"a": 8.126}, "sites": [["Ba", "8c", 0.25, 0.25, 0.25], ["Zn", "4a", 0, 0, 0], ["W", "4b", 0.5, 0.5, 0.5], ["O", "24e", 0.2627, 0, 0]], "relaxed_in": "r²SCAN", "starting_structure": "a calculated one from the Materials Project"}, "values": {"band_gap_by_DD-r²SCANH_in_eV": 5.2, "excess_of_the_least_direct_gap_over_the_band_gap_by_DD-r²SCANH_in_eV": 0.11, "electronic_permittivity_by_r²SCAN": 4.57}, "notes_on_the_results": {"notes": ["Band gap in DD-r²SCANH, with spin–orbit coupling: 5.20 eV, indirect, from L to X. The least direct gap is 5.30 eV, at X. Without the coupling the band gap is 5.27 eV."]}, "run_times": {"this_calculation": ["r²SCAN DFPT permittivity and Born charges with their ground state (10 atoms, 4×4×4 k-mesh, 4×4×4 k-mesh for the field's response in a reduced basis): 82 s on 4 vCPUs (AMD EPYC).", "r²SCAN-based global hybrid single point with band energies (10 atoms, 4×4×4 k-mesh, bands at 1 k-point): 16 s on 16 vCPUs (AMD EPYC).", "r²SCAN+SOC single point with band energies (10 atoms, 4×4×4 k-mesh, with a search for the band edges over many further k-points): 22 s on 16 vCPUs (AMD EPYC).", "r²SCAN-based global hybrid+SOC single point (10 atoms, 4×4×4 k-mesh): 38 s on 16 vCPUs (AMD EPYC).", "Together these used 26 vCPU-minutes."]}}